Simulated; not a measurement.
{"formula": "Ba3Cr2SbO9", "space_group": "Ama2", "property": "Bader charges", "method": {"name": "r²SCAN+U (U = 1 eV on Cr), with Bader's analysis of the density", "program": "our DFT code", "known_error": "In our tests on over 100 crystals, our DFT code's and VASP's mean charges of an element differed by 0.01 e in the median, and by about 0.3 e at most, in perchlorates, where our DFT code's match a calculation with all the electrons."}, "notes": ["Sites are numbered by element in the order of the structure's list, and are given only where an element's atoms differ by 0.05 e or more.", "A Bader charge is not an oxidation state: in a salt it's usually smaller, and in an alloy it also counts how the atoms share the space.", "Our own script averages the atoms' charges, and gives any maximum of the density on a bond between two like atoms of a non-metal or metalloid to those atoms.", "The values leave out spin–orbit coupling.", "The remaining notes are on the crystal's structure and ground state.", "The crystal's structure is within 0.1 Å of space group P6_3/mmc.", "In our tests on oxides, the gap in r²SCAN with a U missed measured ones by 0.5 eV on average, and was about as often too wide as too narrow.", "r²SCAN+U can choose the wrong magnetic order, or give one to a crystal that really has none.", "With a U, an order of the d orbitals can distort a crystal far more than it really does."], "structure": {"cell": {"a": 14.053, "b": 9.942, "c": 5.72}, "sites": [["Ba", "4b", 0.25, 0.0016, 0], ["Ba", "8c", 0.0959, 0.1669, 0.4965], ["Cr", "8c", 0.1588, 0.3344, 0.999], ["Sb", "4a", 0, 0, 0.9971], ["O", "4b", 0.25, 0.2602, 0.2181], ["O", "4b", 0.25, 0.2628, 0.7838], ["O", "4b", 0.25, 0.4808, 0.9973], ["O", "8c", 0.0804, 0.4174, 0.2478], ["O", "8c", 0.081, 0.1635, 0.9962], ["O", "8c", 0.0811, 0.4182, 0.7425]], "relaxed_in": "r²SCAN+U (U = 1 eV on Cr)", "starting_structure": "a guess, made by putting other elements into another crystal's structure, and relaxing or resizing it with learned potentials"}, "values": {"mean_charges_e": {"Ba": 1.6, "Cr": 1.94, "Sb": 3.07, "O": -1.31}, "charges_of_unlike_sites_e": {"O1": -1.22, "O2": -1.17, "O3": -1.23, "O4": -1.35, "O5": -1.36, "O6": -1.36}, "mean_basin_volumes_Å3": {"Ba": 21.4, "Cr": 7.3, "Sb": 8.6, "O": 12.5}}, "ground_state": {"method": "r²SCAN+U", "program": "our DFT code", "energy_above_hull_meV_per_atom": 7, "magnetic_order": "ferromagnetic"}, "notes_on_the_results": {"notes": ["The remaining notes are on the crystal's structure and ground state.", "The crystal's relaxation began in space group P6_3/mmc with 30 atoms in the primitive cell, and didn't keep that symmetry."]}, "run_times": {"this_property": ["Our DFT code, r²SCAN+U single point with Bader charges (30 atoms, 147 k-points, spin-polarised): 93 s on 16 vCPUs (AMD EPYC)."]}}